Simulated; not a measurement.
{"formula": "LiVCl2F4", "space_group": "I4/mmm", "property": "refractive index and optical absorption", "method": {"name": "r²SCAN+rVV10 by independent particles, moved to HSE06's gap, without excitons, local fields, phonons or spin–orbit coupling", "program": "dft", "known_error": "In our tests on 54 crystals with direct gaps over 1.2 eV, it missed the refractive index measured below the gap by 3% on average, while Abbe numbers were about a quarter too high, and absorption near the edge was often only half the measured."}, "notes": ["The onsets share the error of HSE06's gap. We have no test on such crystals, and in our tests on other compounds of early transition metals HSE06 was usually wider than the measured gap, mostly an edge of absorption, by 0.4 to 1.0 eV.", "Coordinates of k are in the reciprocal axes of the conventional cell.", "The remaining notes are on the crystal's structure and ground state.", "The gap of a halide in r²SCAN+rVV10 is typically 25 to 35% too narrow, by our tests."], "caution": "The crystal's structure or ground state is in some doubt; see the notes after the results.", "structure": {"cell": {"a": 5.238, "c": 9.845}, "sites": [["Li", "2a", 0, 0, 0], ["V", "2b", 0, 0, 0.5], ["Cl", "4e", 0, 0, 0.2731], ["F", "8h", 0.2585, 0.2585, 0]], "relaxed_in": "r²SCAN+rVV10", "starting_structure": "a calculated one, made by putting other elements into a structure from the Materials Project or the Crystallography Open Database and relaxing it with the learned potential PET-OMat"}, "values": {"refractive_index_at_long_wavelengths": 2.05, "electronic_permittivity": 4.2, "refractive_index_at_589_nm": 2.54, "refractive_index_at_589_nm_by_polarisation": {"across c": 1.94, "along c": 3.45}, "birefringence_at_long_wavelengths": 0.698, "birefringence_at_589_nm": 1.508, "abbe_number": null, "onset_of_direct_absorption_at_1_per_μm_eV": 2.29, "onset_above_band_gap_eV": 0.0, "onset_of_direct_absorption_at_10_per_μm_eV": 2.34, "direct_absorption_at_589_nm_per_μm": 0, "efficiency_of_an_ideal_solar_cell_0.5_μm_thick_by_direct_absorption_percent": 16.7}, "ground_state": {"method": "r²SCAN+rVV10", "program": "dft", "energy_above_hull_meV_per_atom": 56, "magnetic_order": "none"}, "notes_on_the_results": {"notes": ["Every transition is moved up by 0.84 eV, which makes the least direct gap 2.29 eV, as in HSE06. That is also its band gap.", "The transition across r²SCAN+rVV10's least direct gap, at the zone-boundary point k = (0.5, 0.5, 0), is weak: its Kane energy 2|p|²/m is 0.49 eV, as a mean over polarisations (0.00 across c and 1.5 along c). No transition at that point up to 3.0 eV higher has a mean Kane energy of 1 eV. But absorption is strong just above that gap, so the transition across the least direct gap doesn't describe the edge.", "Some polarisation reaches 1 per μm at 2.29 eV, and at 2.52 eV all of them do, a spread of 0.22 eV. By axis, it is first reached at 2.52 eV across c and 2.29 eV along c.", "Up to 9 eV, the mean ε₂, smoothed by 0.1 eV, has 5 peaks, of which the lowest in energy and the most prominent are 6.4 at 3.0 eV, 4.7 at 5.3 eV, 12 at 5.8 eV and 2.0 at 8.3 eV.", "The mean index rises by 0.2424 from 656 to 486 nm, for an Abbe number of 6.4, which doesn't count, since the crystal absorbs at or near those wavelengths.", "Sunlight (AM1.5G) offers 9.1 mA/cm² above the band gap of 2.29 eV, of which a film 500 nm thick on a mirror, with no reflection at its front, absorbs 9.1. With only the radiative loss of a perfect absorber with that gap, a film's efficiency would be 16.7%.", "The remaining notes are on the crystal's structure and ground state.", "The crystal's relaxation began in space group C2/m with 8 atoms in the primitive cell, and ended within 0.03 Å of the higher symmetry of space group I4/mmm.", "The crystal's strongest bonds, judged by their lengths, formed layers before its relaxation, and now form a three-dimensional network."]}, "run_times": {"this_property": ["HSE06 single point with band energies (8 atoms, 5×5×5 k-mesh, bands at 10 k-points): 21 s on 16 vCPUs (Intel Xeon).", "r²SCAN+rVV10 single point with independent-particle optics (8 atoms, 135 k-points, 62 bands, k·p interpolation between the k-points): 35 s on 4 vCPUs (Intel Xeon).", "r²SCAN+rVV10 single point with independent-particle optics (8 atoms, 135 k-points, 1 k-point for the optics, 17 empty bands): 22 s on 4 vCPUs (Intel Xeon).", "Together these used 9.4 vCPU-minutes."]}}